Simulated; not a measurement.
{"formula": "Tl2SrPbO6", "space_group": "R3", "property": "spin–orbit splittings at the band edges", "method": {"name": "r²SCAN with spin–orbit coupling", "program": "dft", "known_error": "In our tests on 11 semiconductors with no atom heavier than tellurium, r²SCAN's split-off energies were typically 5% under the measured ones (in Carrier and Wei, arXiv:cond-mat/0403409), while its gaps are usually too narrow, and its spin splittings have had only one test against measurement (Sakano et al., arXiv:1205.3005)."}, "notes": ["The bands, and so the gap, were made self-consistent with spin–orbit coupling, with no atom moved.", "Coordinates of k are in the reciprocal axes of the conventional cell."], "caution": "Some of these results are doubtful; see the notes after them.", "values": {"r²SCAN_gap_without_the_coupling_eV": 0.37, "r²SCAN_gap_with_the_coupling_eV": 0.34, "valence_top_at": "near k = (0, 0, 0.25)", "conduction_bottom_at": "Γ", "valence_spin_splitting_meV": 25, "valence_spin_splitting_coefficient_α_eV_Å": 0.13, "conduction_spin_splitting_meV": 0, "conduction_spin_splitting_coefficient_α_eV_Å": 0.18}, "structure": {"cell": {"a": 5.851, "c": 15.316}, "sites": [["Tl", "3a", 0, 0, 0], ["Tl", "3a", 0, 0, 0.4953], ["Sr", "3a", 0, 0, 0.223], ["Pb", "3a", 0, 0, 0.7084], ["O", "9b", 0.0243, 0.3494, 0.7694], ["O", "9b", 0.0344, 0.742, 0.6097]], "relaxed_in": "r²SCAN", "starting_structure": "a calculated one from the Alexandria database"}, "ground_state": {"method": "r²SCAN", "program": "dft", "energy_above_hull_meV_per_atom": 41, "magnetic_order": "none"}, "notes_on_the_results": {"notes": ["r²SCAN's gap with the coupling, 0.34 eV, is well under HSE06's with spin–orbit coupling, 0.97, which can make the spin splittings many times too large.", "Without the coupling, neither edge is a threefold level that lies clear of the other bands, so no split-off energy is given.", "Spins at the valence edge: the band's two branches lie 25 meV apart. The edge lies 0.103 Å⁻¹ from Γ, where time reversal makes them meet, and 6.3 meV higher than the band there. Near Γ they part by 2αk, with a linear coefficient α of 0.13 eV Å along [0 0 1] and next to nothing across it. The spins keep mostly to one axis, along [0 0 1]. Their component along it makes up 100% of their squared length, with each direction of k weighted by its splitting squared. But the spin–orbit field that splits the branches keeps less to one axis than the spins do, since they follow it more fully along some axes than along others. The field's share, which is the largest α² over the sum of α² along α's three principal axes, is 90%, and counts as the overall share. Rashba's pattern makes up 0% of the spins' squared length, with the same weights.", "Spins at the conduction edge: the band's two branches lie within 1 meV of each other. Near Γ they part by 2αk, with a linear coefficient α of 0.18 eV Å across [0 0 1] and next to nothing along it. The spins circle round the point at right angles to k, in Rashba's pattern. Their component along any one axis makes up at most 50% of their squared length, with each direction of k weighted by its splitting squared. Rashba's pattern makes up 100% of the spins' squared length, with the same weights.", "The remaining notes are on the crystal's structure and ground state.", "In r²SCAN, a gap as narrow as this crystal's is often half the real one, or less."]}, "run_times": {"this_property": ["r²SCAN+SOC single point with band energies (10 atoms, 100 k-points, with a search for the band edges over many further k-points): 18 s on 16 vCPUs (Intel Xeon)."]}}